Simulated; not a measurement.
{"formula": "La4Sb3O4", "space_group": "Amm2", "property": "electric field gradients and quadrupole couplings", "method": {"name": "r²SCAN", "program": "dft", "known_error": "In our tests on 74 crystals, 83 quadrupole couplings of various elements lay typically 10% from the measured ones, and within 25% four times in five, though small ones can be far off."}, "notes": ["The gradients are for atoms at rest. Vzz is the tensor's principal value of largest size. A coupling is the size of eQVzz/h, for the isotope's tabulated quadrupole moment Q (Stone, IAEA, INDC(NDS)-0833, 2021). A site's number counts its element's sites in the structure's order.", "Spin–orbit coupling is left out, which can move the gradients at and beside Sb. In our tests it moved some heavy elements' by next to nothing, and Bi's in Bi₂Se₃ by over half."], "caution": "Some of these results are doubtful; see the notes after them.", "values": {"sites": {"La1": {"Vzz_1e21_V_per_m2": -7.95, "asymmetry": 0.74, "isotope": "139La", "quadrupole_coupling_size_MHz": 39.6, "highest_NQR_line_MHz": 7.98}, "La2": {"Vzz_1e21_V_per_m2": 9.96, "asymmetry": 0.88, "isotope": "139La", "quadrupole_coupling_size_MHz": 49.6, "highest_NQR_line_MHz": 9.74}, "La3": {"Vzz_1e21_V_per_m2": 8.12, "asymmetry": 0.36, "isotope": "139La", "quadrupole_coupling_size_MHz": 40.4, "highest_NQR_line_MHz": 8.55}, "Sb1": {"Vzz_1e21_V_per_m2": 30.3, "asymmetry": 0.03, "Vzz_axis": "along a", "isotope": "121Sb", "quadrupole_coupling_size_MHz": 398, "highest_NQR_line_MHz": 119}, "Sb2": {"Vzz_1e21_V_per_m2": 40.0, "asymmetry": 0.7, "Vzz_axis": "along a", "isotope": "121Sb", "quadrupole_coupling_size_MHz": 526, "highest_NQR_line_MHz": 146}, "O1": {"Vzz_1e21_V_per_m2": -0.42, "asymmetry": 0.49, "isotope": "17O", "quadrupole_coupling_size_MHz": 0.258, "highest_NQR_line_MHz": 0.074}, "O2": {"Vzz_1e21_V_per_m2": -0.66, "asymmetry": 0.55, "isotope": "17O", "quadrupole_coupling_size_MHz": 0.411, "highest_NQR_line_MHz": 0.117}, "O3": {"Vzz_1e21_V_per_m2": 0.55, "asymmetry": 0.62, "isotope": "17O", "quadrupole_coupling_size_MHz": 0.339, "highest_NQR_line_MHz": 0.096}}}, "structure": {"cell": {"a": 8.481, "b": 4.175, "c": 14.655}, "sites": [["La", "2a", 0, 0, 0], ["La", "2b", 0.5, 0, 0.0155], ["La", "4c", 0.2404, 0, 0.6651], ["Sb", "2a", 0, 0, 0.2974], ["Sb", "4c", 0.3137, 0, 0.3586], ["O", "2a", 0, 0, 0.5766], ["O", "2b", 0.5, 0, 0.6017], ["O", "4c", 0.2453, 0, 0.0854]], "relaxed_in": "r²SCAN", "starting_structure": "a calculated one, made by putting other elements into a structure from the Materials Project or the Crystallography Open Database and relaxing it with the learned potential PET-OMat"}, "ground_state": {"method": "r²SCAN", "program": "dft", "energy_above_hull_meV_per_atom": 8, "magnetic_order": "none"}, "notes_on_the_results": {"notes": ["By Löwdin's projections, Sb1's p orbital along the axis of Vzz holds 0.94 electrons, and the two across it 1.32 each on average; Sb2's p orbital along the axis of Vzz holds 0.91 electrons, and the two across it 1.37 each on average. These counts move charge from anions to cations, so they compare only between sites with like neighbours, and to about 0.03 electron. In our tests such counts followed large changes of a gradient, but not always those of about 10%.", "At La1, La2, La3, O1, O2 and O3, a coarser mesh of k-points may change the gradient by up to a quarter, or by 0.04 × 10²¹ V/m² where it is small.", "Where the asymmetry is near 1, Vzz's sign and axis say little."]}, "run_times": {"this_property": ["r²SCAN single point with electric field gradients, 2 runs (11 atoms): 21 s (400 k-points) and 31 s (750 k-points) on 16 vCPUs (AMD EPYC).", "r²SCAN single point (11 atoms, 400 k-points): 31 s on 16 vCPUs (AMD EPYC).", "Together these used 22 vCPU-minutes."]}}